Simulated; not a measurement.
{"formula": "MgHfTi", "space_group": "P4/nmm", "property": "relaxed structure and formation energy", "method": {"name": "r²SCAN", "program": "dft", "known_error": "On alloys and other crystals with few anions or none in our tests, it missed measured formation enthalpies by 0.05 eV per atom and volumes by 1.5% on average. Its competing phases and elements may have used any of our builds. Put on one zero, their energies agreed within 0.13 meV per atom in nine of ten, but about one magnetic run in fifty ended in another state."}, "notes": ["The values with spin–orbit coupling rest on a further run, with no atom moved and the spins started along c. All the others leave it out.", "The hull is built from a list of measured and predicted phases of these elements, in the same method. Most of those were relaxed by a learned potential and then loosely by DFT, which in a few left the potential's cell as it was.", "In our tests the cohesive energies of 22 transition metals missed by 0.4 eV per atom on average, and a compound carries its elements' errors in proportion.", "The states at the Fermi level are averaged over about 0.1 eV.", "The formation energy is relative to hcp Mg, hcp Hf and ω-Ti (lower in r²SCAN than its usual form).", "Our list of phases has no other structure of this formula, so none was compared."], "caution": "Some of these results are doubtful; see the notes after them.", "values": {"formation_energy_eV_per_atom": 0.044, "energy_above_hull_meV_per_atom": 55, "cohesive_energy_eV_per_atom": 4.21, "band_gap_eV": 0.0, "states_at_fermi_level_per_eV_per_atom": 0.67, "unenhanced_sommerfeld_coefficient_mJ_per_K2_per_mol_of_atoms": 1.57, "density_g_per_cm3": 6.7, "volume_Å3_per_atom": 20.7, "magnetic_order": "antiferromagnetic", "kind_of_order_is_decided_in_this_method": false, "net_moment_μB_per_formula_unit": 0.0, "formation_energy_with_spin_orbit_eV_per_atom": 0.044, "band_gap_with_spin_orbit_eV": 0.0, "states_at_fermi_level_with_spin_orbit_per_eV_per_atom": 0.67, "dimensions_of_bonding": 3, "is_polar": false, "nearest_neighbours_Å": {"Hf–Ti": 2.96, "Mg–Mg": 3.01}, "neighbours": {"Mg": "8 Mg (4 at 3.01 and 4 at 3.27 Å) and 4 Hf at 3.30 Å [cuboctahedron]", "Hf": "4 Ti at 2.96 Å, 4 Hf at 3.01 Å and 4 Mg at 3.30 Å [cuboctahedron]", "Ti": "4 Hf at 2.96 Å and 8 Ti (4 at 2.97 and 4 at 3.01 Å) [cuboctahedron]"}, "lowest_mixture_of_other_formulas": [{"formula": "HfTi2", "space_group": "P6/mmm", "share_of_atoms": 0.5, "formation_energy_eV_per_atom": -0.017, "structure_is_from": "OQMD"}, {"formula": "MgHf", "space_group": "P4/nmm", "share_of_atoms": 0.333, "formation_energy_eV_per_atom": -0.007, "structure_is_from": "Alexandria"}, {"formula": "Mg", "share_of_atoms": 0.167}], "energy_above_that_mixture_meV_per_atom": 55}, "structure": {"origin_choice": 2, "cell": {"a": 3.012, "c": 13.689}, "sites": [["Mg", "2c", 0.25, 0.25, 0.0904], ["Hf", "2c", 0.25, 0.25, 0.7257], ["Ti", "2c", 0.25, 0.25, 0.4242]], "relaxed_in": "r²SCAN", "before_relaxation": {"source": "a calculated one from the Alexandria database", "space_group": "Cmme", "cell": {"a": 4.221, "b": 4.292, "c": 13.669}, "sites": [["Mg", "4g", 0, 0.25, 0.0906], ["Hf", "4g", 0, 0.25, 0.7255], ["Ti", "4g", 0, 0.25, 0.4271]]}}, "notes_on_the_results": {"notes": ["DFT reaches this structure both by itself and after a learned potential has taken the relaxation's first steps. No distortion of lower symmetry was looked for, except any that an order of spins or orbitals brings, so the crystal may be unstable against one.", "The crystal's relaxation began in space group Cmme with 6 atoms in the primitive cell, and ended within 0.03 Å of the higher symmetry of space group P4/nmm.", "The magnetic order is undecided, since the lowest states are too close to rank with confidence. DFT often gives a metal weak moments that the real one lacks, so this one's may not be real."]}, "run_times": {"relaxation_and_ground_state": ["The learned potential PET-MAD, first guess at the structure, which DFT may not use (6 atoms): 17 s on 4 vCPUs (AMD EPYC).", "r²SCAN single point, 8 runs: from 11 s (6 atoms, 72 k-points, spin-polarised) to 70 s (12 atoms, 128 k-points, spin-polarised, light settings) on 4 vCPUs (AMD EPYC), summing to 4.5 min.", "r²SCAN single point, 2 runs (12 atoms, spin-polarised): 30 s (128 k-points, light settings) and 35 s (392 k-points) on 16 vCPUs (AMD EPYC).", "r²SCAN relaxation, 5 runs: from 17 s (6 atoms, 768 k-points, 5 steps) to 49 s (6 atoms, 784 k-points, spin-polarised, 6 steps) on 16 vCPUs (AMD EPYC), summing to 3.0 min.", "r²SCAN relaxation, 2 runs (6 atoms): 24 s (288 k-points, 7 steps) and 51 s (128 k-points, spin-polarised, 4 steps) on 4 vCPUs (AMD EPYC).", "r²SCAN single point with band energies (12 atoms, 392 k-points, bands at 126 k-points, spin-polarised): 52 s on 16 vCPUs (AMD EPYC).", "r²SCAN single point with density of states (12 atoms, 98 k-points, 784-point k-mesh for the density of states, spin-polarised): 26 s on 16 vCPUs (AMD EPYC).", "r²SCAN+SOC single point with density of states (12 atoms, 98 k-points, 784-point k-mesh for the density of states): 52 s on 16 vCPUs (AMD EPYC).", "Together these used 2.1 vCPU-hours."]}}